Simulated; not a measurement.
{"molecule": "MoH2F", "what": "The cross section and rate for the ionisation of fluorodihydridomolybdenum by electrons, with its polarisability, in the gas", "formula": "H2FMo", "about": "Each species is calculated as one molecule in vacuum, in its lowest form found. Molecules are chosen to fill series, and some have never been made.", "series": ["The ions of MH2F, in the gas", "The ions of MoFX2, in the gas", "The ions of MoH2X, in the gas", "The ions of MoHₙF, in the gas", "The ions of MoH₃₋ₙFₙ, in the gas", "The ions of MoH2Fₙ, in the gas"], "method": {"structure": "The lowest form found of the neutral, a quartet, from starts that the learned potential OrbMol-v2 proposed. It was relaxed in ωB97X-D3(BJ), in PySCF.", "cross_section": "The binary-encounter-Bethe (BEB) model of Kim and Rudd (Phys. Rev. A 50, 3954), a formula with no fitted constant, on the binding and kinetic energies of Hartree–Fock orbitals from PySCF 2.15.1. Those are in def2-TZVP. The level with the largest share (64%) of the orbital that ωB97X-D3(BJ)'s ion lacks is moved to ωB97M-V's vertical ionisation energy, as is any that lies above that, and the others keep Hartree–Fock's energies, which are often too deep. The rates depend strongly on those levels, so they're rougher than the peak. It's the total over all the ions that a collision gives, but leaves out excitation followed by autoionisation. Orbitals of like energies are listed together. Atoms beyond Ne have that basis uncontracted, and SBKJC core potentials, after Huo and Kim (Chem. Phys. Lett. 319, 576). Ionisation from those cores is left out.", "on_G₀W₀'s_levels": "The same sum, on ωB97X-D3(BJ)'s orbitals in that basis, with their binding energies from PySCF's G₀W₀ (density-fitted, by analytic continuation), and with no level moved. Each estimates a band of the photoelectron spectrum, without spin–orbit coupling, though beyond about 20 eV a real band often breaks up into satellites. Levels that DFT puts deeper than 40 eV only keep DFT's energies, and are marked so. A level's make-up is Löwdin's, in the free atoms' orbitals. Each spin has levels of its own, which only roughly stand for the ion's multiplets.", "dipole_and_polarisability": "ωB97M-V without its VV10 term, in PySCF, with all electrons in x2c-TZVPPall and diffuse functions. The polarisability is the electronic part alone, from the dipole in small static fields."}, "checks_against_measurements": ["On 1 measured peak cross section of a transition metal's compound, BEB on Hartree–Fock's levels is off by 0.30 Å² (2.0%), but that is too few to judge. BEB on G₀W₀'s levels is off by 9.7%.", "The rates, and the cross sections away from the peak, aren't checked.", "On 23 measured first photoelectron bands of transition metals' compounds (mostly closed shells), G₀W₀ is off by a mean of 0.25 eV (2.6%) and at most 0.7 eV, which passes the limit of 5% that was set beforehand. Their deeper levels aren't checked.", "On 16 measured polarisabilities (of hydrides, halides, three metallocenes and OsO4), ωB97M-V is off by a mean of 0.31 Å³ (3.6%), which passes the limit of 6% that was set beforehand, as do its trends. It had no case like this one, so this counts as unchecked."], "vertical_ionisation_energy_eV": {"ωB97M-V": 9.09, "PBE0-D3(BJ)": 9.14, "r²SCAN-D4": 9.09, "B2GP-PLYP-D3(BJ)": 9.1, "CCSD(T)": 9.1}, "Hartree–Fock_orbitals_[binding_eV,kinetic_eV,electrons]": [[10.7, 36.1, 1, "moved to the ionisation energy"], [11.8, 58.3, 2], [12.3, 23.4, 1], [12.6, 17.7, 1], [12.6, 33.8, 1], [13.0, 35.5, 1], [16.6, 79.2, 2], [17.3, 79.8, 3], [17.7, 77.5, 1], [41.0, 106.0, 2], [47.7, 51.4, 1], [48.7, 50.5, 1], [49.8, 51.7, 1], [54.3, 49.9, 3], [80.7, 33.2, 1], [85.0, 32.6, 1], [714.3, 1013.4, 2]], "BEB_cross_section_Å²": {"10 eV": 0.0702, "12 eV": 0.238, "15 eV": 1.04, "20 eV": 2.48, "30 eV": 4.5, "50 eV": 6.04, "70 eV": 6.48, "100 eV": 6.45, "200 eV": 5.36, "500 eV": 3.29, "1000 eV": 2.04}, "its_peak": {"eV": 82, "Å²": 6.52}, "BEB_rate_coefficient_for_Maxwellian_electrons_m³_per_s": {"kT = 2 eV": {"value": 1.7e-16, "with_the_methods'_highest_and_lowest_ionisation_energies": [1.7e-16, 1.7e-16]}, "kT = 3 eV": {"value": 1.4e-15, "with_the_methods'_highest_and_lowest_ionisation_energies": [1.4e-15, 1.4e-15]}, "kT = 5 eV": {"value": 8.9e-15, "with_the_methods'_highest_and_lowest_ionisation_energies": [8.8e-15, 8.9e-15]}, "kT = 10 eV": {"value": 4.6e-14, "with_the_methods'_highest_and_lowest_ionisation_energies": [4.5e-14, 4.6e-14]}}, "on_G₀W₀'s_levels": {"G₀W₀_levels_[binding_eV,kinetic_eV,electrons,make-up]": [[9.2, 51.5, 1, "70% Mo 4d"], [9.6, 54.2, 2, "88% Mo 4d"], [11.5, 28.5, 1, "61% H 1s, 32% Mo 4d"], [11.7, 19.5, 1, "65% H 1s"], [11.9, 32.8, 1, "50% H 1s, 42% Mo 4d"], [12.1, 25.2, 1, "54% H 1s, 28% Mo 4d"], [14.7, 78.7, 2, "90% F 2p"], [15.2, 77.1, 2, "84% F 2p"], [15.5, 83.1, 2, "86% F 2p"], [35.4, 108.2, 2, "90% F 2s"], [44.4, 50.6, 2, "99% Mo 4p", "DFT's"], [45.5, 50.4, 1, "95% Mo 4p", "DFT's"], [47.2, 50.1, 3, "98% Mo 4p", "DFT's"], [72.1, 33.2, 1, "98% Mo 4s", "DFT's"], [74.1, 33.1, 1, "98% Mo 4s", "DFT's"], [673.3, 1012.9, 2, "100% F 1s", "DFT's"]], "BEB_cross_section_Å²": {"10 eV": 0.0845, "12 eV": 0.463, "15 eV": 1.52, "20 eV": 3.32, "30 eV": 5.54, "50 eV": 7.19, "70 eV": 7.63, "100 eV": 7.53, "200 eV": 6.18, "500 eV": 3.76, "1000 eV": 2.32}, "its_peak": {"eV": 78, "Å²": 7.65}, "BEB_rate_coefficient_for_Maxwellian_electrons_m³_per_s": {"kT = 2 eV": 2.6e-16, "kT = 3 eV": 2e-15, "kT = 5 eV": 1.2e-14, "kT = 10 eV": 5.8e-14}, "agreement": "Its first level, at 9.21 eV, is 1% above ωB97M-V's vertical ionisation energy without its spin–orbit shift. Its peak is 17% above that on Hartree–Fock's levels, and its rate at kT = 3 eV is 46% above theirs."}, "in_ωB97M-V": {"dipole_moment_D": 2.12, "mean_polarisability_Å³": 6.89}, "atoms_in_ωB97X-D3(BJ)_Å": "Mo 0.000 0.000 0.000; H 0.449 -1.593 -0.393; H -1.346 0.401 -0.959; F 1.375 1.244 0.004", "run_times": ["ωB97X-D3(BJ) relaxations of a neutral species, with its vibrations, and its single points in four functionals and with spin–orbit coupling, and its ions at that structure, its Hartree–Fock orbitals and its dipole in small fields, in PySCF (4 atoms): 290 s on 4 vCPUs (AMD EPYC).", "ωB97X-D3(BJ) single points of a neutral and its cation, with the neutral's Hartree–Fock orbitals and G0W0 levels, in PySCF (4 atoms): 22 s on 4 vCPUs (Intel Xeon)."]}